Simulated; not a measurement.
{"formula": "BaCaZnSn", "space_group": "F-43m", "property": "Bader charges", "method": {"name": "r²SCAN, with Bader's analysis of the density", "program": "our DFT code", "known_error": "In our tests on over 100 crystals, our DFT code's and VASP's mean charges of an element differed by 0.01 e in the median, and by about 0.3 e at most, in perchlorates, where our DFT code's match a calculation with all the electrons."}, "notes": ["A Bader charge is not an oxidation state: in a salt it's usually smaller, and in an alloy it also counts how the atoms share the space.", "Our own script averages the atoms' charges, and gives any maximum of the density on a bond between two like atoms of a non-metal or metalloid to those atoms.", "The values leave out spin–orbit coupling."], "caution": "The crystal's structure or ground state is in some doubt; see the notes after the results.", "structure": {"cell": {"a": 7.991}, "sites": [["Ba", "4a", 0, 0, 0], ["Ca", "4b", 0.5, 0.5, 0.5], ["Zn", "4c", 0.25, 0.25, 0.25], ["Sn", "4d", 0.75, 0.75, 0.75]], "relaxed_in": "r²SCAN", "starting_structure": "a calculated one from the Alexandria database"}, "values": {"mean_charges_e": {"Ba": 1.11, "Ca": 1.36, "Zn": -0.66, "Sn": -1.81}, "mean_basin_volumes_Å3": {"Ba": 28.6, "Ca": 17.2, "Zn": 32.5, "Sn": 49.4}}, "ground_state": {"method": "r²SCAN", "program": "our DFT code", "energy_above_hull_meV_per_atom": 158, "magnetic_order": "none"}, "notes_on_the_results": {"notes": ["The remaining notes are on the crystal's structure and ground state.", "In r²SCAN, a gap as narrow as this crystal's is often half the real one, or less."]}, "run_times": {"this_property": ["Our DFT code, r²SCAN single point with Bader charges (4 atoms, 7×7×7 k-mesh): 7 s on 4 vCPUs (AMD EPYC)."]}}